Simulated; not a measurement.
{"formula": "Al2GeS", "space_group": "I-42d", "property": "surface energy and band edges", "of": {"face": "(1 0 1)", "terminations": ["half a plane of S, with Al at 0.62 Å and S at 1.25 Å beneath it as cut", "half a plane of S, with Al at 0.63 Å and Ge at 1.25 Å beneath it as cut"]}, "method": {"name": "r²SCAN on a slab", "program": "dft"}, "notes": ["The cut leaves half of one plane on each side, and a face that ends in a whole plane can have very different values.", "The cut breaks 8.6 Al–S (2.43 Å) and 2.9 Al–Ge (2.42 Å) bonds per nm², for the two new faces together.", "The slab's two sides differ, so its energy and stress are their means, and any pair of numbers is in the order of the terminations.", "The slab is bare and stoichiometric. A learned potential (PET-OMat) chose its cut.", "The remaining notes are on the crystal's structure and ground state.", "The gap in r²SCAN is typically 20 to 30% too narrow, by our tests."], "caution": "Some of these results are doubtful; see the notes after them.", "structure": {"cell": {"a": 5.563, "c": 11.317}, "sites": [["Al", "8d", 0.2485, 0.25, 0.125], ["Ge", "4a", 0, 0, 0], ["S", "4b", 0, 0, 0.5]], "relaxed_in": "r²SCAN", "starting_structure": "a calculated one from the Alexandria database", "slab": {"atoms": 80, "thickness_A": 25.0, "surface_cell": {"a": 5.56, "b": 12.61, "gamma": 90.0}}}, "values": {"mean_surface_energy_J_per_m2": null, "ionisation_energy_eV": null, "electron_affinity_eV": null}, "ground_state": {"method": "r²SCAN", "program": "dft", "energy_above_hull_meV_per_atom": 41, "magnetic_order": "none"}, "notes_on_the_results": {"notes": ["As cut, the slab has an electric field inside, from a polar cut or from charge that passes between its sides, and it wasn't relaxed. Another termination of this face needn't have one. Such a field tilts a slab's levels, and makes its energy depend on its thickness. So its figures are unreliable, and none is given as a value."], "on_the_method": {"known_error": "None applies, since it gives no value."}}, "run_times": {"this_property": ["The learned potential PET-OMat, first guess at the structure, which DFT may not use (8 atoms): 11 s on 4 vCPUs (Intel Xeon).", "The learned potential PET-OMat, screening and relaxations of candidate slabs, 3 runs (at most 128 atoms): from 50 s (1 face) to 4.6 min (13 faces) on 16 vCPUs, summing to 6.3 min.", "r²SCAN relaxation in a fixed cell (24 atoms, 9 k-points, cell with vacuum, 7 steps): 27 s on 4 vCPUs (AMD EPYC 9R45).", "r²SCAN relaxation in a fixed cell, 5 runs (cell with vacuum): from 13 s (24 atoms, 9 k-points, 7 steps) to 53 s (80 atoms, 8 k-points, 6 steps) on 16 vCPUs (AMD EPYC), summing to 2.3 min.", "r²SCAN single point, 9 runs: from 8 s (8 atoms, 63 k-points) to 69 s (8 atoms, 1,040 k-points) on 4 vCPUs, summing to 3.5 min.", "r²SCAN single point, 11 runs: from 13 s (40 atoms, 9 k-points, cell with vacuum) to 3.4 min (80 atoms, 50 k-points, cell with vacuum) on 16 vCPUs (AMD EPYC), summing to 9.1 min.", "r²SCAN single point with band energies, 3 runs (cell with vacuum): from 33 s (40 atoms, 9 k-points, bands at 20 k-points) to 1.9 min (80 atoms, 18 k-points, bands at 18 k-points) on 16 vCPUs (AMD EPYC), summing to 3.2 min.", "r²SCAN single point with band energies, 2 runs (8 atoms, bands at 1 k-point): 6 s (75 k-points) and 7 s (5×5×5 k-mesh) on 4 vCPUs (AMD EPYC).", "HSE06 single point with band energies (8 atoms, 5×5×5 k-mesh, bands at 5 k-points): 16 s on 16 vCPUs (AMD EPYC).", "HSE06 single point, 3 runs (cell with vacuum): from 16 s (24 atoms, 4 k-points) to 89 s (48 atoms, 6 k-points) on 16 vCPUs, summing to 2.4 min.", "Together these used 6.6 vCPU-hours.", "These runs were for 5 cuts of its faces together."]}}